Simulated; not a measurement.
{"formula": "AuIn", "space_group": "Pnma", "property": "optical response and colour of a metal", "method": {"name": "r²SCAN", "program": "dft", "known_error": "In our tests on 21 metals, its reflectance near 633 nm missed the measured one by 4 percentage points in the median, but by 19 to 28 in copper, TiN and AuAl₂, and in an earlier test by 38 in VN."}, "notes": ["The spectrum is that of independent particles, without local fields or spin–orbit coupling. The free electrons' damping isn't calculated, but taken as 0.1 eV. The transitions between bands are smeared by 0.1 eV, and their lifetimes, which would smooth peaks and dips, are left out.", "A reflectance is a flat surface's at normal incidence, and the colour is that of its mirror reflection in daylight. They and ε are means over polarisations. The film is free-standing and has that mean ε, and the sunlight is AM1.5G. The sphere is far smaller than the wavelength, and a value for a range is a mean over photon energy.", "r²SCAN puts the filled d bands of Au too high, so any transitions from them begin too low, in a true metal by some tenths of an eV.", "The lowest plasmon is taken as the first energy at which ε₁ rises through zero with an ε₂ under 2, or under 5 if that zero is sharp. The strongest peak of energy loss can lie far higher. Over 8 eV ε₁ often grazes zero, so the plasmon can be many eV wide, and another zero could have counted. Its energy hasn't been tested against measurement."], "values": {"unscreened_plasma_energy_of_free_electrons_eV": 6.96, "least_unscreened_plasma_energy_over_polarisations_eV": 6.1, "polarisation_of_plasmon_and_onset": "along a", "lowest_plasmon_eV": 10.43, "interband_onset_eV": null, "reflectance_percent": {"450 nm": 80, "550 nm": 79, "633 nm": 80, "650 nm": 80}, "permittivity_at_633_nm": {"ε1": -27, "ε2": 22}, "interband_ε2": {"0.5 eV": 103, "0.75 eV": 78, "1 eV": 52, "1.25 eV": 42, "1.5 eV": 36, "2 eV": 20, "3 eV": 6.9, "5 eV": 3.2}, "plasmonic_quality_−ε1/ε2_at_633_nm": 1.2, "colour_CIELAB": {"L*": 91, "a*": 0, "b*": 0, "C*": 0}, "sunlight_absorbed_by_an_opaque_piece_percent": 20, "daylight_through_a_10_nm_film_percent": 17, "width_of_hyperbolic_range_eV": 0.0, "absorption_of_a_small_sphere_in_water_um2_per_um3": {"400 to 700 nm": 8.8, "700 to 1350 nm": 2.2}, "mean_interband_ε2_from_800_to_2500_nm": 58}, "structure": {"cell": {"a": 6.933, "b": 3.937, "c": 6.23}, "sites": [["Au", "4c", 0.0188, 0.25, 0.1751], ["In", "4c", 0.182, 0.25, 0.5922]], "relaxed_in": "r²SCAN", "starting_structure": "a calculated one from the Alexandria database"}, "ground_state": {"method": "r²SCAN", "program": "dft", "energy_above_hull_meV_per_atom": 16, "magnetic_order": "none"}, "notes_on_the_results": {"notes": ["The free electrons' plasma energy is 6.96 eV (7.6 along a, 7.1 along b and 6.1 along c). The plasmon is given for light polarised along a, where the crystal conducts best. With the transitions between bands, the lowest plasmon lies at 10.43 eV, where that polarisation's ε₁ rises through zero and ε₂, with the free electrons' part, is 1.3.", "For light polarised along a, the ε₂ of the transitions between bands is already over 1 at 0.3 eV, the lowest energy that is looked at, so no onset is given. A clear window, in which it stays under 1 just above the plasmon, is looked for only where the plasmon lies under 5 eV.", "At 633 nm, depending on the polarisation, it reflects 84% along a, 82% along b and 74% along c, a contrast of 10 points.", "Between 0.5 and 5 eV, a small sphere of it in water absorbs with its most prominent peak at 4.52 eV, where its cross-section for each volume is 160 μm² per μm³ and ε is −3.4 + 2.5i for the polarisation that absorbs most. The sphere's plasmon needs ε₁ near −3.5 and a small ε₂.", "The remaining notes are on the crystal's structure and ground state.", "The crystal lies 16 meV per atom above another structure of this formula, one from our own calculations in space group Cmcm."]}, "run_times": {"this_property": ["r²SCAN single point with independent-particle optics (8 atoms, 360 k-points, 180-point k-mesh for the optics, 115 bands, k·p interpolation between the k-points): 2.9 min on 4 vCPUs (Intel Xeon)."]}}